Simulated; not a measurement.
{"formula": "Ni5Pt7", "space_group": "P-1", "property": "magnetic ground state among collinear orders", "method": {"name": "r²SCAN", "program": "dft", "known_error": "On metals of V to Ni other than oxides and halides in our tests, it told rightly whether a magnet has a net moment or is an antiferromagnet in 82 of 96, made strong magnets' net moments 14% too large on average, and gave moments to 13 of 22 that have no magnetic order. Its competing phases and elements may have used any of our builds. Put on one zero, their energies agreed within 0.13 meV per atom in nine of ten, but about one magnetic run in fifty ended in another state."}, "notes": ["The moments are spins alone, and a site's is that within a sphere whose radius is about 0.4 of its atom's shortest bond.", "A label such as Ni1 counts that element's sites, in the structure's order.", "The values with spin–orbit coupling rest on a further run, with no atom moved and the spins started along c. All the others leave it out.", "Moments that are too large can reverse the polarisation's sign, as they do in iron.", "In our tests r²SCAN made most magnetic metals' net moments too large, a few by over half. A weak moment can be several times too large, and even a large one may not be real."], "caution": "Some of these results are doubtful; see the notes after them.", "values": {"magnetic_order": "ferromagnetic", "kind_of_order_is_decided_in_this_method": true, "net_moment_μB_per_formula_unit": 7.08, "magnetisation_T": 0.51, "site_moments_μB": {"Ni1": 0.87, "Ni2": 1.06, "Ni3": 0.98, "Pt1": 0.36, "Pt2": 0.38, "Pt3": 0.41, "Pt4": 0.33}, "spin_polarisation_at_fermi_level_percent": -56, "with_spin_orbit": {"sizes_of_spin_moments_μB": {"Ni": {"from": 0.83, "to": 1.03}, "Pt": 0.33}, "net_spin_moment_μB_per_formula_unit": 6.64}, "without_it_on_the_same_k_points": {"sizes_of_spin_moments_μB": {"Ni": {"from": 0.85, "to": 1.06}, "Pt": 0.36}, "net_spin_moment_μB_per_formula_unit": 6.99}, "list_of_orders": [{"order": "parallel spins", "energy_meV_per_magnetic_atom": 0}, {"order": "spins opposed in none of the Ni3–Pt3 pairs at 2.63 Å, none of the Ni2–Ni2 pairs at 2.65 Å, none of the Ni1–Ni2 pairs at 2.67 Å and all of the Ni3–Pt3 pairs at 2.76 Å (0.3 μB on only half of the Pt)", "energy_meV_per_magnetic_atom": 56}, {"order": "spins opposed in all of the Ni3–Pt3 pairs at 2.63 Å, none of the Ni2–Ni2 pairs at 2.65 Å, none of the Ni1–Ni2 pairs at 2.67 Å and none of the Ni3–Pt3 pairs at 2.76 Å (0.2 μB on only half of the Pt)", "energy_meV_per_magnetic_atom": 62}]}, "structure": {"cell": {"a": 4.661, "b": 5.342, "c": 7.066, "alpha": 68.31, "beta": 89.58, "gamma": 90.22}, "sites": [["Ni", "1a", 0, 0, 0], ["Ni", "2i", 0.1628, 0.0843, 0.3331], ["Ni", "2i", 0.3351, 0.6628, 0.6654], ["Pt", "1c", 0, 0.5, 0], ["Pt", "2i", 0.1694, 0.5878, 0.3357], ["Pt", "2i", 0.3271, 0.1506, 0.6571], ["Pt", "2i", 0.4968, 0.2459, 0.0064]], "relaxed_in": "r²SCAN", "starting_structure": "a calculated one from the Alexandria database"}, "ground_state": {"method": "r²SCAN", "program": "dft", "energy_above_hull_meV_per_atom": 45}, "notes_on_the_results": {"notes": ["By their coarse meshes of k-points, the list's energies can be several meV off.", "The polarisation is averaged over about 0.1 eV, and is negative since it favours the minority spin.", "This is the lowest state found from 44 collinear starts. The list's distances and energies, per Ni, are from rougher runs with fewer k-points, on the structure relaxed from parallel spins. With the two compared states relaxed and with the full k-points, the best other state lies 54 meV per Ni higher. The list leaves out further states, from +66 up."]}}